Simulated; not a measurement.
{"material": "amorphous Al₀.₉Si₀.₁O₁.₃₃N₀.₁₅ on GaN", "family": "amorphous insulators on GaN and silicon carbide", "design": {"channel": "GaN", "host": "Al", "guest": "Si", "share": 0.1, "nitrogen": 0.1}, "what": "one cell of amorphous Al₀.₉Si₀.₁O₁.₃₃N₀.₁₅", "formula": "Al45N7O67Si5", "method": "Quenched from the melt with the learned potential PET-MAD, which also gave the vibrations, and relaxed with its cell in r²SCAN (our DFT code). The gap with vibrations is from one snapshot, so its difference from the gap at rest is noisy. A gap is at Γ. It passes over one filled level for every 20 anions, and up to as many empty ones that are spread over fewer than ten atoms. Our DFT code is version 0.2.0, and VASP is version 6.6.1, in our patched build r10. PET-MAD gives forces in two ways, as the gradient of its energy and by a quicker direct prediction, which needn't agree with it. This cell was quenched with the gradient, and the glasses in the method's own check against measurements with the direct forces. The optical permittivity is from r²SCAN in VASP.", "check_against_measurements": {"summary": "Barriers for holes were compared with 18 photoemission values from three groups, mostly of simple oxides on GaN. A change of insulator within one group's values was 0.63 eV off, against 1.03 eV for predicting no change, but among the metal oxides alone it was hardly better than predicting no change. Barriers for electrons failed the same check (1.6 eV off, no better than no change), and oxynitrides, the interface's own dipole and the other properties are unchecked.", "properties": {"barrier for holes": {"bar": "missed, with an error in a change of 0.63 eV, where 0.5 was allowed and predicting no change gives 1.03", "least_change_taken_as_resolved": "0.65 eV"}}, "failed": {"barrier for electrons": "an error in a change of 1.63 eV, against a bar of 0.50 and 1.60 for predicting no change"}}, "known_limit": "Against 12 measured cases on GaN and SiC, ten of this method's conduction edges were within about 0.8 eV, as often high as low. MgO's was about 3 eV too low, and that of an oxide of Al and Ti 1.5 eV too high. So a change in the barrier for electrons between insulators was no better than predicting none.", "caveats": ["By our own rule, a cell is partly crystallised if its cations' strongest Bragg peak is over half a perfect crystal's. Glassy ones have 0.15 to 0.4 of it, and some lie between.", "The hybrid's gaps of these glasses can miss those of real films by about 2 eV either way. Silica's is 9.9 eV against a measured 8.9 (Afanas'ev and Stesmans, 2000), and MgO's barriers on GaN are 2.3 eV for holes and 0.1 for electrons, against a measured 1.2 and 2.8 (Supardan and colleagues, 2019)."], "quench_ps": 13.8, "partly_crystallised": false, "density_g_cm3": 2.936, "optical_permittivity_zz": 2.787, "gap_ev": {"r2scan": 4.036, "hse06": 4.966, "dielectric_dependent_pbe0": 6.685, "dielectric_dependent_pbe0_with_vibrations": 6.643}, "cations": {"Al": {"anions_around": 4.444, "median_bond_angstrom": 1.82}, "Si": {"anions_around": 4.0, "median_bond_angstrom": 1.65}}, "largest_force_left_ev_angstrom": 0.04, "structure_from_learned_potential": {"lattice_angstrom": [[11.301, 0.0, 0.0], [0.0, 11.301, 0.0], [0.0, 0.0, 11.301]], "sites_fractional": [["Al", 0.076, 0.8556, 0.2782], ["O", 0.9711, 0.1841, 0.9243], ["O", 0.9694, 0.9543, 0.7486], ["O", 0.8597, 0.7391, 0.8232], ["Al", 0.3482, 0.0984, 0.9568], ["Al", 0.185, 0.962, 0.0631], ["O", 0.3211, 0.9649, 0.4306], ["Al", 0.9539, 0.3407, 0.2086], ["Al", 0.4843, 0.0096, 0.4473], ["Al", 0.1611, 0.2571, 0.2878], ["Al", 0.6534, 0.2546, 0.7248], ["O", 0.6657, 0.3791, 0.032], ["O", 0.3144, 0.1988, 0.8398], ["O", 0.5596, 0.7584, 0.2168], ["O", 0.1919, 0.1044, 0.9985], ["Al", 0.0176, 0.4587, 0.4483], ["Al", 0.9018, 0.3568, 0.68], ["O", 0.5273, 0.5296, 0.595], ["Al", 0.5642, 0.6558, 0.0943], ["Al", 0.8379, 0.8509, 0.2042], ["N", 0.8646, 0.0862, 0.4842], ["Al", 0.2221, 0.5064, 0.9425], ["O", 0.5038, 0.7427, 0.9763], ["O", 0.4632, 0.2021, 0.9974], ["O", 0.7903, 0.7422, 0.3013], ["O", 0.4811, 0.3246, 0.1924], ["O", 0.4637, 0.1784, 0.4275], ["Si", 0.0752, 0.8874, 0.6724], ["O", 0.8025, 0.5801, 0.6324], ["O", 0.1962, 0.6162, 0.0474], ["Si", 0.5433, 0.2853, 0.4816], ["O", 0.3472, 0.9691, 0.0832], ["O", 0.5764, 0.5524, 0.8228], ["Al", 0.3741, 0.4337, 0.1512], ["O", 0.6043, 0.7366, 0.6635], ["O", 0.95, 0.201, 0.6897], ["O", 0.8064, 0.0058, 0.8761], ["N", 0.9177, 0.3492, 0.5161], ["O", 0.9075, 0.409, 0.0725], ["Al", 0.2516, 0.7147, 0.721], ["Al", 0.8096, 0.3252, 0.3884], ["O", 0.1287, 0.8359, 0.9968], ["O", 0.8135, 0.8246, 0.0514], ["Al", 0.5967, 0.8749, 0.5939], ["Al", 0.0914, 0.233, 0.9986], ["Al", 0.088, 0.6805, 0.5104], ["Si", 0.6121, 0.0279, 0.1939], ["Al", 0.9812, 0.1906, 0.5302], ["Al", 0.9153, 0.6422, 0.7132], ["Al", 0.6629, 0.6149, 0.588], ["O", 0.1664, 0.9638, 0.2161], ["O", 0.397, 0.6522, 0.3995], ["O", 0.3612, 0.3909, 0.7517], ["O", 0.764, 0.358, 0.76], ["O", 0.0586, 0.3837, 0.3201], ["Al", 0.7663, 0.4648, 0.1233], ["O", 0.5414, 0.2981, 0.6251], ["O", 0.4651, 0.3908, 0.418], ["Al", 0.6847, 0.4427, 0.8797], ["Al", 0.9215, 0.0994, 0.8103], ["O", 0.2787, 0.3676, 0.2608], ["O", 0.9813, 0.4885, 0.7565], ["O", 0.1229, 0.5262, 0.5466], ["O", 0.7284, 0.1296, 0.6918], ["Al", 0.2744, 0.2566, 0.701], ["Al", 0.3944, 0.2656, 0.3084], ["O", 0.7516, 0.9146, 0.6301], ["Al", 0.8261, 0.6799, 0.9698], ["Al", 0.4145, 0.6949, 0.2502], ["N", 0.0321, 0.7419, 0.6508], ["O", 0.3965, 0.7553, 0.7713], ["O", 0.559, 0.8493, 0.4438], ["O", 0.1054, 0.3971, 0.9453], ["Al", 0.6379, 0.7548, 0.35], ["O", 0.1062, 0.9736, 0.5631], ["Al", 0.8131, 0.594, 0.3607], ["O", 0.2095, 0.5771, 0.794], ["Al", 0.1325, 0.4774, 0.6945], ["Al", 0.5757, 0.2614, 0.0912], ["N", 0.8154, 0.4495, 0.279], ["Si", 0.7516, 0.0536, 0.5709], ["Si", 0.0885, 0.7101, 0.0548], ["O", 0.8133, 0.528, 0.9053], ["O", 0.0257, 0.7462, 0.1794], ["Al", 0.5012, 0.5431, 0.4396], ["O", 0.4617, 0.9484, 0.6251], ["Al", 0.5008, 0.4439, 0.7176], ["Al", 0.3684, 0.911, 0.7407], ["O", 0.3407, 0.4153, 0.9928], ["Al", 0.4092, 0.3131, 0.8916], ["N", 0.595, 0.9672, 0.0612], ["Al", 0.8114, 0.8805, 0.7739], ["O", 0.6632, 0.8358, 0.8516], ["O", 0.2088, 0.8739, 0.7433], ["O", 0.1117, 0.1745, 0.4313], ["O", 0.7359, 0.9739, 0.2567], ["Al", 0.8577, 0.0662, 0.3253], ["O", 0.9452, 0.9421, 0.2755], ["O", 0.4936, 0.0094, 0.279], ["Al", 0.3267, 0.9853, 0.2552], ["O", 0.2902, 0.1486, 0.2763], ["O", 0.9576, 0.6043, 0.4268], ["O", 0.6263, 0.0442, 0.506], ["O", 0.7153, 0.6119, 0.0792], ["Al", 0.2127, 0.0687, 0.5006], ["O", 0.1359, 0.779, 0.3967], ["O", 0.3284, 0.8188, 0.2701], ["O", 0.8738, 0.2188, 0.2837], ["Al", 0.715, 0.9242, 0.9715], ["O", 0.0747, 0.2476, 0.1526], ["O", 0.4069, 0.9732, 0.8769], ["Al", 0.2957, 0.787, 0.4288], ["O", 0.9819, 0.6327, 0.9882], ["O", 0.1436, 0.3292, 0.6814], ["O", 0.6766, 0.2859, 0.4449], ["N", 0.4446, 0.5719, 0.1579], ["Al", 0.4669, 0.8944, 0.0037], ["O", 0.5626, 0.332, 0.8339], ["Al", 0.5497, 0.7184, 0.8167], ["Al", 0.9623, 0.4748, 0.9385], ["O", 0.2945, 0.1445, 0.6027], ["O", 0.2549, 0.721, 0.5671], ["N", 0.6547, 0.61, 0.4243], ["O", 0.6503, 0.164, 0.1791]]}, "structure_after_r2scan": {"lattice_angstrom": [[11.381, 0.049, -0.005], [0.049, 10.927, 0.075], [-0.005, 0.075, 11.483]], "sites_fractional": [["Al", 0.0761, 0.8534, 0.2778], ["O", 0.9704, 0.1911, 0.9253], ["O", 0.9653, 0.9594, 0.7496], ["O", 0.8527, 0.739, 0.8172], ["Al", 0.3438, 0.1005, 0.9644], ["Al", 0.185, 0.9604, 0.0659], ["O", 0.3222, 0.9627, 0.4373], ["Al", 0.953, 0.3411, 0.21], ["Al", 0.4906, 0.0057, 0.4478], ["Al", 0.1633, 0.2603, 0.2884], ["Al", 0.6472, 0.2446, 0.7277], ["O", 0.6634, 0.3766, 0.0318], ["O", 0.3074, 0.206, 0.853], ["O", 0.5648, 0.7605, 0.2207], ["O", 0.1891, 0.1062, 0.0033], ["Al", 0.0189, 0.4577, 0.4473], ["Al", 0.8816, 0.3772, 0.6688], ["O", 0.5387, 0.52, 0.5946], ["Al", 0.5649, 0.661, 0.0948], ["Al", 0.8492, 0.8437, 0.1948], ["N", 0.87, 0.0854, 0.4824], ["Al", 0.2192, 0.5112, 0.9411], ["O", 0.5043, 0.743, 0.9725], ["O", 0.459, 0.2041, 0.0037], ["O", 0.794, 0.7368, 0.2919], ["O", 0.4782, 0.3262, 0.1949], ["O", 0.4536, 0.1754, 0.435], ["Si", 0.0694, 0.8885, 0.6744], ["O", 0.8109, 0.5537, 0.6388], ["O", 0.1899, 0.6172, 0.0494], ["Si", 0.542, 0.28, 0.4857], ["O", 0.347, 0.9663, 0.0802], ["O", 0.5727, 0.5499, 0.8236], ["Al", 0.3711, 0.439, 0.1507], ["O", 0.6167, 0.7256, 0.6676], ["O", 0.9445, 0.2136, 0.6899], ["O", 0.8028, 0.0168, 0.8731], ["N", 0.9136, 0.3511, 0.5104], ["O", 0.9071, 0.4062, 0.0721], ["Al", 0.2641, 0.7197, 0.7198], ["Al", 0.8079, 0.3205, 0.3862], ["O", 0.1181, 0.8411, 0.9965], ["O", 0.8157, 0.8281, 0.0442], ["Al", 0.6001, 0.8647, 0.5958], ["Al", 0.0889, 0.2349, 0.0034], ["Al", 0.0861, 0.6824, 0.5123], ["Si", 0.612, 0.0232, 0.1941], ["Al", 0.984, 0.1923, 0.5361], ["Al", 0.9165, 0.6404, 0.7138], ["Al", 0.6743, 0.6029, 0.5892], ["O", 0.1686, 0.9613, 0.2159], ["O", 0.4044, 0.6527, 0.4051], ["O", 0.3628, 0.3904, 0.7516], ["O", 0.7534, 0.3546, 0.7588], ["O", 0.0578, 0.3854, 0.3194], ["Al", 0.7658, 0.4625, 0.1203], ["O", 0.5352, 0.285, 0.6276], ["O", 0.4632, 0.3901, 0.4206], ["Al", 0.6812, 0.4375, 0.8809], ["Al", 0.9207, 0.11, 0.8099], ["O", 0.2778, 0.3757, 0.2622], ["O", 0.9857, 0.4854, 0.7571], ["O", 0.1196, 0.5235, 0.548], ["O", 0.7278, 0.1254, 0.6826], ["Al", 0.2801, 0.2457, 0.7102], ["Al", 0.3934, 0.2705, 0.312], ["O", 0.7513, 0.9106, 0.6233], ["Al", 0.8225, 0.6797, 0.9631], ["Al", 0.4224, 0.6964, 0.2565], ["N", 0.0208, 0.7453, 0.6447], ["O", 0.4036, 0.7688, 0.7621], ["O", 0.5679, 0.8481, 0.4462], ["O", 0.1063, 0.3977, 0.9451], ["Al", 0.6484, 0.7592, 0.3482], ["O", 0.0983, 0.9764, 0.5641], ["Al", 0.8168, 0.5901, 0.3575], ["O", 0.2105, 0.5792, 0.7918], ["Al", 0.1351, 0.4712, 0.6938], ["Al", 0.5715, 0.2608, 0.0953], ["N", 0.8152, 0.4472, 0.2735], ["Si", 0.7529, 0.0539, 0.5619], ["Si", 0.0797, 0.7106, 0.0525], ["O", 0.8119, 0.522, 0.9022], ["O", 0.0163, 0.7472, 0.1764], ["Al", 0.5109, 0.5423, 0.4428], ["O", 0.4748, 0.9546, 0.6196], ["Al", 0.502, 0.4413, 0.7192], ["Al", 0.3604, 0.9481, 0.7257], ["O", 0.3408, 0.4239, 0.9935], ["Al", 0.4084, 0.3179, 0.8964], ["N", 0.5937, 0.9696, 0.0597], ["Al", 0.8066, 0.8884, 0.7709], ["O", 0.6599, 0.8449, 0.8485], ["O", 0.2042, 0.8751, 0.7409], ["O", 0.1264, 0.1812, 0.4441], ["O", 0.7357, 0.9656, 0.2553], ["Al", 0.8546, 0.0606, 0.3267], ["O", 0.9461, 0.9412, 0.2735], ["O", 0.4938, 0.0078, 0.2795], ["Al", 0.3282, 0.986, 0.256], ["O", 0.292, 0.1503, 0.2745], ["O", 0.9568, 0.6068, 0.4259], ["O", 0.6342, 0.057, 0.4878], ["O", 0.7141, 0.6138, 0.0726], ["Al", 0.216, 0.0627, 0.5131], ["O", 0.1377, 0.7745, 0.3942], ["O", 0.3304, 0.819, 0.2754], ["O", 0.8735, 0.2147, 0.2819], ["Al", 0.7141, 0.9319, 0.969], ["O", 0.076, 0.2479, 0.1557], ["O", 0.4042, 0.983, 0.8717], ["Al", 0.2958, 0.7839, 0.4303], ["O", 0.9772, 0.6328, 0.9838], ["O", 0.1565, 0.3195, 0.6682], ["O", 0.6731, 0.2972, 0.447], ["N", 0.4474, 0.5762, 0.1596], ["Al", 0.4677, 0.8991, 0.9945], ["O", 0.5592, 0.3236, 0.8355], ["Al", 0.5491, 0.7219, 0.815], ["Al", 0.96, 0.4677, 0.9361], ["O", 0.2934, 0.0987, 0.6455], ["O", 0.2518, 0.7206, 0.568], ["N", 0.6647, 0.6094, 0.4284], ["O", 0.6498, 0.1645, 0.1843]]}, "run_times": ["r²SCAN and HSE06 on the channel's crystal in our DFT code (4 atoms): 11 s on 16 vCPUs (Intel Xeon).", "melt and quench of the insulator on the channel with PET-MAD, 10 runs (303 atoms): 1,442 to 3,400 s each on 16 vCPUs (AMD EPYC).", "r²SCAN relaxation of the stack in our DFT code, 10 runs (393 atoms): 274 to 1,397 s each on 16 vCPUs (AMD EPYC, Intel Xeon).", "melt, quench and vibrations of the glass with PET-MAD, on its energy's gradient, 6 runs (124 atoms): 4,010 to 4,184 s each on 4 vCPUs (AMD EPYC).", "r²SCAN relaxation of the glass in our DFT code, 6 runs (124 atoms): 104 to 525 s each on 16 vCPUs (AMD EPYC, Intel Xeon).", "levels of the glass in our DFT code, once with HSE06 and twice with dielectric-dependent PBE0, 6 runs (124 atoms): 136 to 225 s each on 16 vCPUs (AMD EPYC, Intel Xeon)."]}